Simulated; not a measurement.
{"formula": "Zr2C", "space_group": "Pnma", "property": "orbital make-up of the electronic states", "method": {"name": "r²SCAN, with Löwdin's projections of the states", "program": "our DFT code", "known_error": "In our tests on 61 crystals, our DFT code and VASP agreed within 0.05 eV on a centre and 1 point on a share nine times in ten, but another choice of orbitals often changes a share by 10 to 60% of itself, and typically moves a centre by 0.1 eV, or by 0.3 for an early metal's d and 0.7 for a metal's p."}, "notes": ["Our DFT code projects the states on free atoms' orbitals, made orthogonal by Löwdin's method, and our own script averages over energy, so counts and shares are approximate.", "A shell's centre is the mean energy of the middle 80% of its filled states, over all its element's atoms, and its marks are the means around their 10% and 90% points. Its count includes its share of the bonds, so a formally empty shell has one too.", "Energies are from the Fermi level, and states are counted down to −17 eV. A shell may have gaps between its marks, so its centre is a mean and needn't be a level. Weight in a distant band can pull a mark far out, and the centre too.", "Densities of states are of both spins, and are converged to about 5%, except beside narrow peaks and in dips. Those at the Fermi level are averaged over about 0.1 eV, so beside a steep edge they take in its tail.", "The rest of the states lies in shells that aren't named, such as most elements' outer s, or in no orbital, as between the atoms. Most metals' empty p shells aren't projected on, so their neighbours' counts and shares take in part of that weight."], "values": {"filled_shells": {"Zr 4d": {"electrons_per_atom": 2.9, "centre_eV": -1.99, "lower_mark_eV": null, "upper_mark_eV": -0.4}, "C 2p": {"electrons_per_atom": 3.3, "centre_eV": -3.08, "lower_mark_eV": -4.3, "upper_mark_eV": -1.9}}, "states_at_the_fermi_level_per_eV_per_atom": 0.68, "mean_states_per_eV_per_atom_in_ranges_from_the_fermi_level": {"−1.5 to 0 eV": 0.81, "−0.3 to 0 eV": 0.59, "0 to 0.3 eV": 0.66, "0 to 1.5 eV": 0.5}, "shares_at_the_fermi_level_percent": {"Zr 4d": 85, "C 2p": 5, "the rest": 10}, "states_at_the_fermi_level_per_eV_per_atom_of_its_element": {"Zr 4d": 0.87, "C 2p": 0.097}}, "structure": {"cell": {"a": 11.012, "b": 3.394, "c": 5.564}, "sites": [["Zr", "4c", 0.0172, 0.25, 0.2377], ["Zr", "4c", 0.2317, 0.25, 0.8644], ["C", "4c", 0.3726, 0.25, 0.5582]], "relaxed_in": "r²SCAN", "starting_structure": "a calculated one from the Alexandria database"}, "ground_state": {"method": "r²SCAN", "program": "our DFT code", "energy_above_hull_meV_per_atom": 54, "magnetic_order": "none"}, "notes_on_the_results": {"notes": ["Part of Zr 4d lies far down, among the s bands, which pull its lower mark down to −6.3 eV, so that isn't given as a value.", "Within 1.5 eV of the Fermi level the density of states, per eV and atom and averaged over about 0.1 eV, is highest (1.11) at −0.70 eV. It stays above half of that from −1.43 to +0.28 eV. Within 1.5 eV of the Fermi level it is lowest (0.32) at +0.85 eV.", "The remaining notes are on the crystal's structure and ground state.", "The crystal lies 54 meV per atom above another structure of this formula, one built by analogy with a form of Ti₂C, in space group Fd-3m."]}, "run_times": {"this_property": ["Our DFT code, r²SCAN single point with density of states (12 atoms, 308 k-points, 1,368-point k-mesh for the density of states): 27 s on 16 vCPUs (AMD EPYC)."]}}